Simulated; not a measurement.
{"formula": "MoSe2", "space_group": "P6_3/mmc", "property": "formation and cohesive energy", "units": {"formation energy": "eV per atom", "cohesive energy": "eV per atom"}, "notes": ["The measured volume is a single paper's, mostly at room temperature, and other papers' can differ from it by 1 or 2%.", "These energies are for 0 K, without zero-point motion, and without spin–orbit coupling unless their method names it.", "The starting structure is a calculated one from the Materials Project, with 6 atoms in the primitive cell.", "A method without structure_from relaxed the crystal itself. Its time sums all of its runs on this crystal, with any search of magnetic orders. A method with structure_from starts from that ground state, whose runs its time leaves out, and so does one with relaxed_again_from, which then relaxes the crystal by its own method. Runs on elements and free atoms, which many crystals share, are mostly left out too. Machines differ, so like runs' times can differ severalfold. K-points are counted before symmetry."], "caution": "Some of these results are doubtful; see the notes after them.", "calculated": {"the local density approximation": [{"method": "LDA", "program": "our DFT code", "notes": ["Its PAW files were made for PBE, and in tests two programs' LDA formation energies typically differed by 0.01 eV per atom, and by 0.02 in oxides."], "values": {"formation energy": -0.729}, "volume_above_measured_percent": -3.6, "vCPU_hours": 0.064, "longest_run": "Our DFT code, LDA relaxation (6 atoms, 98 k-points, 10 steps): 19 s on 4 vCPUs (Intel Xeon)"}], "GGAs": [{"method": "AM05", "program": "VASP 6.6.1", "caution": "Some of these results are doubtful; see the notes after them.", "values": {"formation energy": -0.721}, "volume_above_measured_percent": 80.7}, {"method": "BLYP", "program": "our DFT code", "caution": "Some of these results are doubtful; see the notes after them.", "values": {"formation energy": -0.624}, "volume_above_measured_percent": 99.1, "vCPU_hours": 0.28, "longest_run": "Our DFT code, BLYP relaxation (6 atoms, 242 k-points, 21 steps): 2.5 min on 4 vCPUs (AMD EPYC)"}, {"method": "PBE", "program": "VASP 6.6.1", "values": {"formation energy": -0.682}, "volume_above_measured_percent": 19.8}, {"method": "PBE", "program": "our DFT code", "values": {"formation energy": -0.684}, "volume_above_measured_percent": 19.6, "vCPU_hours": 0.13, "longest_run": "Our DFT code, PBE relaxation (6 atoms, 98 k-points, 16 steps): 73 s on 4 vCPUs (Intel Xeon)"}, {"method": "PBEsol", "program": "our DFT code", "values": {"formation energy": -0.72}, "volume_above_measured_percent": 0.6, "vCPU_hours": 0.059, "longest_run": "Our DFT code, PBEsol single point with band energies (6 atoms, 300 k-points, bands at 97 k-points): 15 s on 4 vCPUs (Intel Xeon)"}, {"method": "PBEsol", "program": "VASP 6.6.1", "values": {"formation energy": -0.715}, "volume_above_measured_percent": 0.6}, {"method": "revPBE", "program": "our DFT code", "caution": "Some of these results are doubtful; see the notes after them.", "values": {"formation energy": -0.639}, "volume_above_measured_percent": 53.7, "vCPU_hours": 0.38, "longest_run": "Our DFT code, revPBE relaxation (6 atoms, 98 k-points, 24 steps): 2.7 min on 4 vCPUs (Intel Xeon)"}, {"method": "RPBE", "program": "our DFT code", "caution": "Some of these results are doubtful; see the notes after them.", "values": {"formation energy": -0.622}, "volume_above_measured_percent": 40.7, "vCPU_hours": 0.077, "longest_run": "Our DFT code, RPBE relaxation (6 atoms, 98 k-points, 19 steps): 44 s on 4 vCPUs (Intel Xeon)"}], "GGAs with dispersion forces": [{"method": "BEEF-vdW", "program": "VASP 6.6.1", "values": {"formation energy": -0.629}, "volume_above_measured_percent": 11.8}, {"method": "optB86b-vdW", "program": "VASP 6.6.1", "values": {"formation energy": -0.683}, "volume_above_measured_percent": 2.0}, {"method": "optB88-vdW", "program": "VASP 6.6.1", "values": {"formation energy": -0.672}, "volume_above_measured_percent": 4.8}, {"method": "PBE+D3", "program": "our DFT code", "values": {"formation energy": -0.679}, "volume_above_measured_percent": -2.0, "vCPU_hours": 0.072, "longest_run": "Our DFT code, PBE+D3 relaxation (6 atoms, 363 k-points, 2 steps): 16 s on 4 vCPUs (Intel Xeon)"}, {"method": "rev-vdW-DF2", "program": "VASP 6.6.1", "values": {"formation energy": -0.68}, "volume_above_measured_percent": 1.9}, {"method": "revPBE+D3", "program": "our DFT code", "values": {"formation energy": -0.675}, "volume_above_measured_percent": -5.9, "vCPU_hours": 0.11, "longest_run": "Our DFT code, revPBE+D3 relaxation (6 atoms, 98 k-points, 8 steps): 43 s on 4 vCPUs (Intel Xeon)"}, {"method": "rVV10", "program": "VASP 6.6.1", "values": {"formation energy": -0.584}, "volume_above_measured_percent": 6.5}, {"method": "vdW-DF-cx", "program": "VASP 6.6.1", "values": {"formation energy": -0.695}, "volume_above_measured_percent": -0.3}, {"method": "vdW-DF2", "program": "VASP 6.6.1", "values": {"formation energy": -0.558}, "volume_above_measured_percent": 16.5}, {"method": "vdW-DF3-opt2", "program": "VASP 6.6.1", "values": {"formation energy": -0.685}, "volume_above_measured_percent": 1.1}], "meta-GGAs": [{"method": "LAK", "program": "VASP 6.6.1", "values": {"formation energy": -0.666}, "volume_above_measured_percent": 11.2}, {"method": "MS2", "program": "VASP 6.6.1", "values": {"formation energy": -0.694}, "volume_above_measured_percent": 7.6}, {"method": "OFR2", "program": "VASP 6.6.1", "notes": ["In our tests this functional took one or more elements, which it isn't run on, to energies that seem too low by over 0.1 eV per atom. A compound could do the same."], "values": {"formation energy": -0.735}, "volume_above_measured_percent": 3.3}, {"method": "revTPSS", "program": "VASP 6.6.1", "notes": ["In our tests this functional took one or more elements, which it isn't run on, to energies that seem too low by over 0.1 eV per atom. A compound could do the same."], "values": {"formation energy": -0.714}, "volume_above_measured_percent": 3.6}, {"method": "r²SCAN", "program": "our DFT code", "values": {"formation energy": -0.749, "cohesive energy": 4.31}, "volume_above_measured_percent": 7.9, "vCPU_hours": 0.076, "longest_run": "Our DFT code, r²SCAN relaxation (6 atoms, 98 k-points, 8 steps): 27 s on 4 vCPUs (Intel Xeon)"}, {"method": "r²SCAN", "program": "VASP 6.6.1", "values": {"formation energy": -0.753, "cohesive energy": 4.31}, "volume_above_measured_percent": 7.9}, {"method": "r²SCAN", "program": "ABINIT 10.8.3", "values": {"formation energy": -0.752}, "volume_above_measured_percent": 7.9}, {"method": "r²SCAN+D3", "program": "our DFT code", "values": {"formation energy": -0.752}, "volume_above_measured_percent": 1.7, "vCPU_hours": 0.1, "longest_run": "Our DFT code, r²SCAN+D3 relaxation (6 atoms, 363 k-points, 4 steps): 19 s on 4 vCPUs (Intel Xeon)"}, {"method": "r²SCAN+D4", "program": "our DFT code", "values": {"formation energy": -0.758}, "volume_above_measured_percent": 4.6, "vCPU_hours": 0.13, "longest_run": "Our DFT code, r²SCAN+D4 single point (6 atoms, 98 k-points, spin-polarised): 37 s on 4 vCPUs (Intel Xeon)"}, {"method": "r²SCAN+rVV10", "program": "our DFT code", "values": {"formation energy": -0.755, "cohesive energy": 4.56}, "volume_above_measured_percent": 2.6, "vCPU_hours": 0.19, "longest_run": "Our DFT code, r²SCAN+rVV10 relaxation (6 atoms, 98 k-points, 10 steps): 54 s on 4 vCPUs (Intel Xeon)"}, {"method": "r²SCAN-L", "program": "VASP 6.6.1", "notes": ["In our tests this functional took one or more elements, which it isn't run on, to energies that seem too low by over 0.1 eV per atom. A compound could do the same."], "values": {"formation energy": -0.726}, "volume_above_measured_percent": 8.6}, {"method": "SCAN", "program": "VASP 6.6.1", "values": {"formation energy": -0.693}, "volume_above_measured_percent": 5.7}], "hybrid functionals": [{"method": "B3LYP", "program": "our DFT code", "caution": "Some of these results are doubtful; see the notes after them.", "values": {"formation energy": -0.693}, "volume_above_measured_percent": 59.9, "vCPU_hours": 4.6, "longest_run": "Our DFT code, B3LYP relaxation (6 atoms, 72 k-points, 26 steps): 15 min on 16 vCPUs (Intel Xeon)"}, {"method": "HSE06", "program": "our DFT code", "values": {"formation energy": -0.757}, "volume_above_measured_percent": 12.7, "vCPU_hours": 1.4, "longest_run": "Our DFT code, HSE06 relaxation (6 atoms, 72 k-points, 10 steps): 4.0 min on 16 vCPUs (Intel Xeon)"}, {"method": "HSE06", "program": "VASP 6.6.1", "values": {"formation energy": -0.758}, "volume_above_measured_percent": 15.4}, {"method": "HSE06+D3", "program": "our DFT code", "values": {"formation energy": -0.761}, "volume_above_measured_percent": -6.5, "vCPU_hours": 2.1, "longest_run": "Our DFT code, HSE06+D3 relaxation (6 atoms, 98 k-points, 7 steps): 3.4 min on 16 vCPUs (Intel Xeon)"}, {"method": "HSEsol", "program": "our DFT code", "values": {"formation energy": -0.798}, "volume_above_measured_percent": 0.8, "vCPU_hours": 1.1, "longest_run": "Our DFT code, HSEsol relaxation (6 atoms, 72 k-points, 7 steps): 2.8 min on 16 vCPUs (Intel Xeon)"}, {"method": "PBE0", "program": "our DFT code", "values": {"formation energy": -0.765}, "volume_above_measured_percent": 12.5, "vCPU_hours": 0.9, "longest_run": "Our DFT code, PBE0 relaxation (6 atoms, 72 k-points, 10 steps): 1.9 min on 16 vCPUs (Intel Xeon)"}, {"method": "r²SCAN0", "program": "our DFT code", "values": {"formation energy": -0.786}, "volume_above_measured_percent": 5.7, "vCPU_hours": 0.98, "longest_run": "Our DFT code, r²SCAN0 relaxation (6 atoms, 72 k-points, 6 steps): 3.0 min on 16 vCPUs (Intel Xeon)"}, {"method": "r²SCANh", "program": "our DFT code", "values": {"formation energy": -0.767}, "volume_above_measured_percent": 6.9, "vCPU_hours": 0.41, "longest_run": "Our DFT code, r²SCANh relaxation (6 atoms, 72 k-points, 5 steps): 42 s on 16 vCPUs (Intel Xeon)"}]}, "without_a_value": [{"methods": ["PBE+U in our DFT code"], "why": "It ran, and gave no value of this that we count."}], "notes_on_the_results": {"notes_on_several_methods": [{"methods": ["AM05", "BLYP", "revPBE", "RPBE", "B3LYP"], "note": "Its relaxation moved far from the starting structure, so its bonding may differ from the real crystal's."}, {"methods": ["AM05", "BLYP", "revPBE", "RPBE", "B3LYP"], "note": "Its layers, chains or molecules are all but unbound in this functional, so its volume probably depends on where the relaxation stopped."}]}}